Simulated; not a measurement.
{"formula": "Pd2TiIn", "space_group": "Fm-3m", "property": "orbital make-up of the electronic states", "method": {"name": "r²SCAN, with Löwdin's projections of the states", "program": "our DFT code", "known_error": "In our tests on 61 crystals, our DFT code and VASP agreed within 0.05 eV on a centre and 1 point on a share nine times in ten, but another choice of orbitals often changes a share by 10 to 60% of itself, and typically moves a centre by 0.1 eV, or by 0.3 for an early metal's d and 0.7 for a metal's p."}, "notes": ["Our DFT code projects the states on free atoms' orbitals, made orthogonal by Löwdin's method, and our own script averages over energy, so counts and shares are approximate.", "A shell's centre is the mean energy of the middle 80% of its filled states, over all its element's atoms, and its marks are the means around their 10% and 90% points. Its count includes its share of the bonds, so a formally empty shell has one too.", "Energies are from the Fermi level, and states are counted down to −12 eV, or −17 for Ti 3d, In 5s and In 5p. A shell may have gaps between its marks, so its centre is a mean and needn't be a level. Weight in a distant band can pull a mark far out, and the centre too.", "Densities of states are of both spins, and are converged to about 5%, except beside narrow peaks and in dips. Those at the Fermi level are averaged over about 0.1 eV, so beside a steep edge they take in its tail.", "The rest of the states lies in shells that aren't named, such as most elements' outer s, or in no orbital, as between the atoms. Most metals' empty p shells aren't projected on, so their neighbours' counts and shares take in part of that weight.", "These states are calculated without spin–orbit coupling, which would split In 5p."], "caution": "The crystal's structure or ground state is in some doubt; see the notes after the results.", "structure": {"cell": {"a": 6.401}, "sites": [["Pd", "8c", 0.25, 0.25, 0.25], ["Ti", "4a", 0, 0, 0], ["In", "4b", 0.5, 0.5, 0.5]], "relaxed_in": "r²SCAN", "starting_structure": "a calculated one from the Materials Cloud three-dimensional crystals database, as copied in the data set Massive Atomic Diversity"}, "values": {"filled_shells": {"Pd 4d": {"electrons_per_atom": 9.3, "centre_eV": -3.59, "lower_mark_eV": -4.9, "upper_mark_eV": -2.1}, "Ti 3d": {"electrons_per_atom": 2.7, "centre_eV": -2.12, "lower_mark_eV": -4.9, "upper_mark_eV": -0.2}, "In 5s": {"electrons_per_atom": 1.1, "centre_eV": -6.56, "lower_mark_eV": -8.2, "upper_mark_eV": -2.0}, "In 5p": {"electrons_per_atom": 2.5, "centre_eV": -3.22, "lower_mark_eV": -5.6, "upper_mark_eV": -0.5}}, "states_at_the_fermi_level_per_eV_per_atom": 0.84, "mean_states_per_eV_per_atom_in_ranges_from_the_fermi_level": {"−1.5 to 0 eV": 0.56, "−0.3 to 0 eV": 0.67, "0 to 0.3 eV": 0.83, "0 to 1.5 eV": 1.08}, "shares_at_the_fermi_level_percent": {"Ti 3d": 57, "Pd 4d": 23, "In 5p": 13, "In 5s": 1, "the rest": 6}, "states_at_the_fermi_level_per_eV_per_atom_of_its_element": {"Pd 4d": 0.39, "Ti 3d": 1.93, "In 5s": 0.031, "In 5p": 0.43}}, "ground_state": {"method": "r²SCAN", "program": "our DFT code", "energy_above_hull_meV_per_atom": 0, "magnetic_order": "none"}, "notes_on_the_results": {"notes": ["Within 1.5 eV of the Fermi level the density of states, per eV and atom and averaged over about 0.1 eV, is highest (2.48) at +1.00 eV. It stays above half of that from +0.83 to +1.28 eV. Within 1.5 eV of the Fermi level it is lowest (0.16) at −1.20 eV.", "The remaining notes are on the crystal's structure and ground state.", "Learned potentials relaxed some other structures of this formula and put them higher, and DFT didn't calculate them, so one may still be lower."]}, "run_times": {"this_property": ["Our DFT code, r²SCAN single point with density of states (4 atoms, 10×10×10 k-mesh, 18×18×18 k-mesh for the density of states): 7 s on 4 vCPUs (AMD EPYC)."]}}